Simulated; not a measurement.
{"formula": "Y2ZrPt2", "space_group": "P4/mbm", "property": "plasma frequency and Fermi velocity", "method": {"name": "r²SCAN", "program": "The DFT code and BoltzTraP2 26.3.1", "known_error": "In our tests on 28 metals, its plasma frequencies missed the measured ones by 13% in the median and were mostly too high, most of all in the magnets Fe and FeSn, at 1.7 and 2.6 times the measured."}, "notes": ["BoltzTraP2 interpolated the bands from 1518 irreducible k-points. The sums over the Fermi surface are at 300 K, without spin–orbit coupling. The plasma frequency is Drude's, unscreened. All electrons are taken to have one mean free path λ, which isn't calculated. Correlations that make electrons heavier are left out."], "structure": {"cell": {"a": 7.07, "c": 4.535}, "sites": [["Y", "4g", 0.1696, 0.6696, 0], ["Zr", "2b", 0, 0, 0.5], ["Pt", "4h", 0.3606, 0.8606, 0.5]], "relaxed_in": "r²SCAN", "starting_structure": "a calculated one from the Alexandria database"}, "values": {"plasma_frequency_eV": 3.07, "rms_fermi_velocity_1e5_m_per_s": 3.05, "resistivity_times_mean_free_path_1e-16_ohm_m2": 17.9, "lowest_plasma_frequency_eV": 2.62, "highest_plasma_frequency_eV": 3.27, "resistivity_times_mean_free_path_along_best_axis_1e-16_ohm_m2": 16.2, "resistivity_times_mean_free_path_along_worst_axis_1e-16_ohm_m2": 22.7}, "ground_state": {"method": "r²SCAN", "program": "dft", "energy_above_hull_meV_per_atom": 99, "magnetic_order": "none"}, "notes_on_the_results": {"notes": ["The plasma frequency is 3.27 eV in the ab plane and 2.62 along c, with a root mean square of 3.07. On their own k-mesh, these sums have 0.88 states per eV and atom at the Fermi level.", "The resistivity times λ is 16.2 × 10⁻¹⁶ Ω m² in the ab plane and 22.7 along c, with a harmonic mean of 17.9."]}, "run_times": {"this_property": ["r²SCAN single point with band energies (10 atoms, 192 k-points, bands at 45 k-points): 25 s on 4 vCPUs (Intel Xeon).", "r²SCAN single point with band energies, 9 runs (10 atoms, 192 k-points): from 9 s (bands at 231 k-points) to 22 s (bands at 588 k-points) on 16 vCPUs, summing to 2.1 min.", "BoltzTraP2, band interpolation and Boltzmann transport, 5 runs (10 atoms, 8 bands): from 2 s (45 irreducible k-points) to 17 s (1,518 irreducible k-points) on 4 vCPUs (Intel Xeon), summing to 29 s.", "Together these used 38 vCPU-minutes."]}}